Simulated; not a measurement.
{"material": "MoSi₂ on AlSb(110)", "family": "semiconductors under one contact", "design": {"semiconductor": "AlSb", "face": "(110)", "contact": "MoSi2"}, "name": "MoSi₂ on AlSb(110)", "semiconductor": "AlSb", "semiconductor_face": "(110)", "contact": "MoSi2", "contact_structure": "MoSi₂ type", "contact_space_group": "I4/mmm", "spin": "none, so any magnetic order is left out", "terminating_element": null, "segregated_element": null, "method": "Periodic cells of alternating semiconductor and contact, each with two interfaces and its own orientation of the contact, which takes the strain. The learned potential PET-MAD chose each cell's endings and arrangement. Our DFT code then relaxed all but the semiconductor's middle in r²SCAN (PAW, 480 eV). A barrier joins r²SCAN's Fermi level to the bulk's HSE06 band edges through the electrostatic potential in that middle, with spin–orbit coupling in the valence edge. It and the interface energy are means of the cell's two interfaces. The interface energy is against the bulk semiconductor and the strained contact, whose strain energy is the learned potential's, at the chemical potentials given, which are in the middle of any range that is left free, and against the pure element for any added atoms. That with no reservoir has each cell at the potentials that favour it least, of those that the two crystals allow. A relaxation has settled once its forces are under 0.12 eV/Å and the next step promises under 0.03 eV, or once they are under 0.35 eV/Å and two steps have gained under 0.03 eV.", "check_against_measurements": {"summary": "The calculated electron barriers were compared with 84 published values, for cleanly laid metals and a few silicides on 16 semiconductors, and their difference between two semiconductors under one contact was 0.42 eV off (root mean square), or 0.38 eV without two partly finished cases. Diamond, SiC, GaN and ZnO were then set aside, as their barriers had been 0.6 to 1.2 eV off in separate checks of changing the contact, and on the other eleven it was 0.30 eV off, against 0.58 eV for predicting none, with barriers that were 0.16 eV too low on average, and nearly 0.4 eV on ZnS, ZnTe and CdTe. The difference between two contacts on one III–V crystal was worse than predicting none, and so was that between two nitrides or other such compounds on Si or Ge. On Ge, counting a later comparison, six of the seven contacts that were calculated under 0.35 eV measure 0.49 to 0.60. The ordered alloys, InAs, GaSb, AlSb, AlP, BP, BAs, BeTe, CdSe, the polar faces of CdS, compound contacts on any of these but Si and Ge, hole barriers, interface energies and the effect of changing the face are unchecked.", "properties": {"electron barrier": {"bar": "missed, with an error in a change of 0.42 eV, against a bar of 0.40 and 1.50 for predicting no change, once two partly finished cases are counted", "least_change_taken_as_resolved": "0.45 eV"}}, "failed": {"a barrier's change between two contacts on one III–V crystal": "an error in a change of 0.22 eV, against a bar of 0.40 and 0.17 for predicting no change", "a barrier's change between two nitrides or other such compounds on Si or Ge": "an error in a change of 0.36 eV, against a bar of 0.40 and 0.26 for predicting no change"}}, "notes": ["with one cell, the barrier is that of the arrangement found, and another search could give a different one", "every interface is clean and at 0 K; the search lets the outer 3 to 4 Å of each crystal mix, which for a reactive metal can take up most or all of the contact, as that may be only 11 Å thick", "the search is short and can miss the lowest arrangement, and the barriers have no image lowering or band bending", "the k-mesh is shifted to leave out the zone's centre, so states at a band's very edge aren't sampled; a negative barrier means that the Fermi level lies in the band, and its size is rough", "VASP supplied the band edges' small steps from the k-mesh to the true extrema, and the spin–orbit shift"], "electron_barrier_eV": 0.89, "hole_barrier_eV": 0.68, "hse06_band_gap_eV": 1.57, "interface_energy_J_per_m2": 1.51, "interface_energy_with_no_reservoir_J_per_m2": 2.13, "values_are": "means over the cells", "cells_without_a_result": 0, "barrier_standard_error_eV": 0.14, "barrier_standard_error_is": "from the 0.14 eV by which such a contact's cells usually scatter", "chemical_potentials_against_the_elements_eV": {"Al": -0.27, "Sb": -0.27, "Mo": -0.71, "Si": -0.35}, "cells": [{"contact_face": "(001)", "contact_strains_percent": [2.4, -3.5], "area_angstrom2": 81.0, "formula": "Al45Mo32Sb43Si48", "electron_barrier_eV": 0.89, "hole_barrier_eV": 0.68, "interface_energy_J_per_m2": 1.51, "rough_electron_barriers_at_the_semiconductors_upper_and_lower_faces_from_the_field_in_its_middle_eV": [0.79, 0.99], "k_mesh": [4, 2, 1], "largest_force_eV_per_angstrom": 0.096, "relaxation_settled": true, "thickest_mixed_layer_angstrom": 0.0, "contact_atoms": 80, "contact_atoms_over_3.6_angstrom_from_the_semiconductors": 48, "structure_from_the_learned_potential": {"lattice_angstrom": [[0.0, 6.18, 0.0], [-13.11, 0.0, 0.0], [3.27, 1.662, 44.019]], "species": ["Si", "Si", "Si", "Si", "Si", "Si", "Si", "Si", "Si", "Si", "Si", "Si", "Si", "Si", "Si", "Si", "Mo", "Mo", "Mo", "Mo", "Mo", "Mo", "Mo", "Mo", "Al", "Al", "Al", "Al", "Sb", "Sb", "Sb", "Sb", "Sb", "Al", "Sb", "Sb", "Al", "Al", "Sb", "Sb", "Al", "Al", "Al", "Sb", "Sb", "Al", "Sb", "Sb", "Al", "Al", "Al", "Al", "Al", "Sb", "Sb", "Sb", "Al", "Al", "Al", "Sb", "Sb", "Sb", "Al", "Al", "Al", "Sb", "Sb", "Sb", "Al", "Al", "Al", "Sb", "Sb", "Sb", "Al", "Al", "Al", "Sb", "Sb", "Sb", "Al", "Al", "Al", "Sb", "Sb", "Sb", "Al", "Al", "Al", "Sb", "Sb", "Sb", "Al", "Al", "Sb", "Sb", "Sb", "Al", "Al", "Al", "Al", "Sb", "Sb", "Sb", "Sb", "Sb", "Sb", "Al", "Al", "Al", "Al", "Al", "Mo", "Mo", "Mo", "Mo", "Mo", "Mo", "Mo", "Mo", "Si", "Si", "Si", "Si", "Si", "Si", "Si", "Si", "Si", "Si", "Si", "Si", "Si", "Si", "Si", "Si", "Mo", "Mo", "Mo", "Mo", "Mo", "Mo", "Mo", "Mo", "Si", "Si", "Si", "Si", "Si", "Si", "Si", "Si", "Si", "Si", "Si", "Si", "Si", "Si", "Si", "Si", "Mo", "Mo", "Mo", "Mo", "Mo", "Mo", "Mo", "Mo"], "cartesian_positions_angstrom": [[-2.211, 0.433, -18.742], [-2.21, 3.513, -18.738], [-5.496, 0.431, -18.732], [-12.036, 0.431, -18.73], [-12.038, 3.513, -18.729], [-5.494, 3.513, -18.73], [-8.766, 3.514, -18.726], [-8.766, 0.428, -18.726], [-3.861, 5.065, -17.42], [-0.561, 5.065, -17.418], [-7.131, 5.06, -17.385], [-10.403, 5.059, -17.383], [-3.848, 1.976, -17.387], [-0.574, 1.975, -17.384], [-10.41, 1.975, -17.364], [-7.122, 1.976, -17.365], [-2.213, 0.387, -16.206], [-2.213, 3.56, -16.203], [-12.046, 0.404, -16.182], [-5.49, 0.403, -16.183], [-8.767, 0.418, -16.178], [-8.767, 3.523, -16.173], [-5.478, 3.537, -16.175], [-12.058, 3.535, -16.174], [-3.786, 1.957, -14.726], [-0.641, 1.958, -14.718], [-10.422, 1.979, -14.638], [-7.107, 1.979, -14.637], [-3.883, 5.06, -14.367], [-0.535, 5.058, -14.368], [-7.191, 5.045, -14.354], [-10.346, 5.038, -14.353], [-2.187, 1.768, -12.126], [-8.738, 6.064, -11.991], [-6.599, 1.537, -11.973], [-10.888, 1.521, -11.971], [-4.316, 0.092, -11.934], [-0.071, 0.08, -11.932], [-4.365, 4.64, -9.826], [-0.008, 4.634, -9.822], [-10.936, 3.088, -9.829], [-6.553, 3.094, -9.826], [-2.188, 3.115, -9.818], [-8.744, 4.577, -9.808], [-2.187, 1.538, -7.657], [-8.743, 6.182, -7.649], [-6.55, 1.541, -7.65], [-10.932, 1.54, -7.65], [-0.002, 6.183, -7.634], [-4.374, 6.182, -7.634], [-10.925, 3.09, -5.463], [-6.555, 3.09, -5.463], [-2.185, 3.09, -5.463], [-13.11, 4.635, -5.463], [-8.74, 4.635, -5.463], [-4.37, 4.635, -5.463], [-8.74, 0.0, -3.278], [-4.37, 0.0, -3.278], [-13.11, 0.0, -3.278], [-10.925, 1.545, -3.278], [-6.555, 1.545, -3.278], [-2.185, 1.545, -3.278], [-6.555, 3.09, -1.092], [-2.185, 3.09, -1.092], [-10.925, 3.09, -1.092], [-8.74, 4.635, -1.092], [-4.37, 4.635, -1.092], [0.0, 4.635, -1.092], [-4.37, 0.0, 1.092], [-13.11, 0.0, 1.092], [-8.74, 0.0, 1.092], [-6.555, 1.545, 1.092], [-2.185, 1.545, 1.092], [-10.925, 1.545, 1.092], [-2.185, 3.09, 3.278], [-10.925, 3.09, 3.278], [-6.555, 3.09, 3.278], [-4.37, 4.635, 3.278], [0.0, 4.635, 3.278], [-8.74, 4.635, 3.278], [-13.11, 0.0, 5.463], [-8.74, 0.0, 5.463], [-4.37, 0.0, 5.463], [-2.185, 1.545, 5.463], [-10.925, 1.545, 5.463], [-6.555, 1.545, 5.463], [-2.19, 3.101, 7.628], [-10.921, 3.089, 7.639], [-6.566, 3.088, 7.64], [-8.741, 4.631, 7.653], [-0.005, 4.63, 7.656], [-4.37, 4.632, 7.657], [-0.025, 0.047, 9.798], [-4.362, 0.048, 9.8], [-10.915, 1.478, 9.796], [-6.577, 1.483, 9.799], [-2.192, 1.61, 9.85], [-8.746, 6.091, 9.893], [-6.428, 3.083, 11.896], [-11.064, 3.075, 11.895], [-2.193, 3.279, 11.947], [-13.082, 4.815, 12.044], [-8.746, 4.457, 12.044], [-4.407, 4.824, 12.054], [-11.869, 2.064, 14.365], [-5.669, 2.064, 14.368], [-2.214, 2.081, 14.387], [-8.77, 5.182, 14.655], [-12.102, 5.163, 14.679], [-5.435, 5.163, 14.682], [-2.22, 5.151, 14.812], [-8.77, 2.117, 14.82], [-0.575, 0.588, 16.202], [-3.859, 0.589, 16.205], [-10.423, 0.535, 16.211], [-7.121, 0.535, 16.213], [-3.862, 3.587, 16.22], [-0.57, 3.588, 16.218], [-7.117, 3.638, 16.238], [-10.425, 3.638, 16.239], [-12.054, 5.184, 17.406], [-5.488, 5.184, 17.408], [-8.77, 5.181, 17.411], [-2.216, 5.182, 17.413], [-8.77, 2.083, 17.431], [-12.035, 2.085, 17.437], [-5.509, 2.086, 17.44], [-2.215, 2.089, 17.45], [-0.574, 0.539, 18.761], [-3.86, 0.539, 18.762], [-3.861, 3.638, 18.765], [-0.572, 3.639, 18.764], [-7.134, 0.537, 18.772], [-10.408, 0.538, 18.771], [-7.135, 3.637, 18.775], [-10.408, 3.637, 18.775], [-12.052, 5.18, 20.083], [-8.771, 5.179, 20.093], [-5.493, 5.18, 20.086], [-2.218, 5.18, 20.076], [-12.05, 2.087, 20.085], [-8.771, 2.086, 20.084], [-5.494, 2.087, 20.087], [-2.217, 2.088, 20.079], [-10.411, 0.544, 21.364], [-7.132, 0.543, 21.366], [-3.856, 0.544, 21.362], [-0.58, 0.544, 21.36], [-10.411, 3.633, 21.364], [-7.132, 3.633, 21.366], [-3.855, 3.633, 21.362], [-0.58, 3.634, 21.36], [-12.05, 5.18, 22.689], [-8.77, 5.179, 22.693], [-5.495, 5.179, 22.694], [-2.22, 5.179, 22.691], [-12.05, 2.088, 22.689], [-8.77, 2.088, 22.692], [-5.495, 2.088, 22.695], [-2.22, 2.088, 22.69], [-0.583, 3.635, 23.968], [-10.41, 3.634, 23.97], [-7.134, 3.634, 23.973], [-3.857, 3.634, 23.972], [-0.583, 0.544, 23.966], [-10.409, 0.544, 23.968], [-7.134, 0.543, 23.973], [-3.857, 0.543, 23.971]]}, "structure_relaxed_in_r2scan": {"lattice_angstrom": [[0.0, 6.18, 0.0], [-13.11, 0.0, 0.0], [3.273, 1.716, 44.041]], "species": ["Si", "Si", "Si", "Si", "Si", "Si", "Si", "Si", "Si", "Si", "Si", "Si", "Si", "Si", "Si", "Si", "Mo", "Mo", "Mo", "Mo", "Mo", "Mo", "Mo", "Mo", "Al", "Al", "Al", "Al", "Sb", "Sb", "Sb", "Sb", "Sb", "Al", "Sb", "Sb", "Al", "Al", "Sb", "Sb", "Al", "Al", "Al", "Sb", "Sb", "Al", "Sb", "Sb", "Al", "Al", "Al", "Al", "Al", "Sb", "Sb", "Sb", "Al", "Al", "Al", "Sb", "Sb", "Sb", "Al", "Al", "Al", "Sb", "Sb", "Sb", "Al", "Al", "Al", "Sb", "Sb", "Sb", "Al", "Al", "Al", "Sb", "Sb", "Sb", "Al", "Al", "Al", "Sb", "Sb", "Sb", "Al", "Al", "Al", "Sb", "Sb", "Sb", "Al", "Al", "Sb", "Sb", "Sb", "Al", "Al", "Al", "Al", "Sb", "Sb", "Sb", "Sb", "Sb", "Sb", "Al", "Al", "Al", "Al", "Al", "Mo", "Mo", "Mo", "Mo", "Mo", "Mo", "Mo", "Mo", "Si", "Si", "Si", "Si", "Si", "Si", "Si", "Si", "Si", "Si", "Si", "Si", "Si", "Si", "Si", "Si", "Mo", "Mo", "Mo", "Mo", "Mo", "Mo", "Mo", "Mo", "Si", "Si", "Si", "Si", "Si", "Si", "Si", "Si", "Si", "Si", "Si", "Si", "Si", "Si", "Si", "Si", "Mo", "Mo", "Mo", "Mo", "Mo", "Mo", "Mo", "Mo"], "cartesian_positions_angstrom": [[-2.209, 0.372, -18.76], [-2.21, 3.466, -18.76], [-5.488, 0.384, -18.731], [-12.041, 0.384, -18.729], [-12.042, 3.46, -18.734], [-5.487, 3.46, -18.736], [-8.764, 3.472, -18.713], [-8.764, 0.38, -18.706], [-3.862, 5.013, -17.456], [-0.558, 5.014, -17.453], [-7.109, 5.017, -17.373], [-10.417, 5.019, -17.37], [-3.819, 1.919, -17.412], [-0.604, 1.919, -17.409], [-10.405, 1.933, -17.345], [-7.12, 1.933, -17.346], [-2.211, 0.291, -16.207], [-2.211, 3.542, -16.225], [-12.068, 0.374, -16.128], [-5.462, 0.37, -16.128], [-8.761, 0.387, -16.124], [-8.762, 3.497, -16.149], [-5.416, 3.471, -16.181], [-12.113, 3.469, -16.178], [-3.698, 1.93, -14.736], [-0.73, 1.93, -14.728], [-10.417, 1.984, -14.616], [-7.103, 1.984, -14.616], [-3.908, 5.032, -14.347], [-0.509, 5.034, -14.347], [-7.182, 4.994, -14.31], [-10.351, 4.991, -14.312], [-2.19, 1.742, -12.132], [-8.746, 6.121, -12.034], [-6.611, 1.586, -11.964], [-10.884, 1.581, -11.964], [-4.362, 0.097, -11.936], [-0.023, 0.092, -11.934], [-4.374, 4.657, -9.819], [-0.002, 4.654, -9.818], [-10.917, 3.124, -9.816], [-6.571, 3.126, -9.815], [-2.188, 3.135, -9.835], [-8.745, 4.637, -9.822], [-2.187, 1.561, -7.661], [-8.742, 6.198, -7.65], [-6.552, 1.557, -7.646], [-10.933, 1.557, -7.646], [-0.004, 6.198, -7.635], [-4.37, 6.198, -7.634], [-10.925, 3.09, -5.463], [-6.555, 3.09, -5.463], [-2.185, 3.09, -5.463], [-13.11, 4.635, -5.463], [-8.74, 4.635, -5.463], [-4.37, 4.635, -5.463], [-8.74, 0.0, -3.278], [-4.37, 0.0, -3.278], [-13.11, 0.0, -3.278], [-10.925, 1.545, -3.278], [-6.555, 1.545, -3.278], [-2.185, 1.545, -3.278], [-6.555, 3.09, -1.092], [-2.185, 3.09, -1.092], [-10.925, 3.09, -1.092], [-8.74, 4.635, -1.092], [-4.37, 4.635, -1.092], [0.0, 4.635, -1.092], [-4.37, 0.0, 1.092], [-13.11, 0.0, 1.092], [-8.74, 0.0, 1.092], [-6.555, 1.545, 1.092], [-2.185, 1.545, 1.092], [-10.925, 1.545, 1.092], [-2.185, 3.09, 3.278], [-10.925, 3.09, 3.278], [-6.555, 3.09, 3.278], [-4.37, 4.635, 3.278], [0.0, 4.635, 3.278], [-8.74, 4.635, 3.278], [-13.11, 0.0, 5.463], [-8.74, 0.0, 5.463], [-4.37, 0.0, 5.463], [-2.185, 1.545, 5.463], [-10.925, 1.545, 5.463], [-6.555, 1.545, 5.463], [-2.189, 3.102, 7.63], [-10.926, 3.091, 7.638], [-6.561, 3.09, 7.638], [-8.743, 4.624, 7.639], [-0.008, 4.638, 7.652], [-4.369, 4.638, 7.652], [-0.017, 0.039, 9.811], [-4.366, 0.038, 9.812], [-10.908, 1.482, 9.781], [-6.583, 1.484, 9.783], [-2.192, 1.604, 9.842], [-8.746, 6.092, 9.866], [-6.457, 3.078, 11.878], [-11.04, 3.073, 11.876], [-2.195, 3.239, 11.969], [-13.067, 4.79, 12.049], [-8.75, 4.501, 12.043], [-4.429, 4.798, 12.058], [-11.751, 2.023, 14.32], [-5.777, 2.027, 14.329], [-2.214, 2.096, 14.428], [-8.765, 5.202, 14.674], [-12.16, 5.191, 14.68], [-5.376, 5.191, 14.688], [-2.218, 5.18, 14.889], [-8.768, 2.083, 14.899], [-0.557, 0.642, 16.182], [-3.872, 0.642, 16.19], [-10.434, 0.508, 16.219], [-7.1, 0.51, 16.225], [-3.884, 3.568, 16.223], [-0.549, 3.57, 16.216], [-7.089, 3.656, 16.228], [-10.445, 3.656, 16.223], [-12.069, 5.184, 17.422], [-5.469, 5.184, 17.431], [-8.767, 5.175, 17.43], [-2.213, 5.185, 17.432], [-8.768, 2.091, 17.451], [-12.034, 2.087, 17.465], [-5.505, 2.086, 17.476], [-2.214, 2.1, 17.494], [-0.572, 0.548, 18.775], [-3.857, 0.548, 18.782], [-3.858, 3.644, 18.783], [-0.569, 3.643, 18.776], [-7.126, 0.538, 18.794], [-10.411, 0.539, 18.787], [-7.124, 3.641, 18.791], [-10.414, 3.641, 18.785], [-12.05, 5.183, 20.076], [-8.766, 5.179, 20.093], [-5.487, 5.183, 20.09], [-2.217, 5.186, 20.088], [-12.047, 2.091, 20.084], [-8.766, 2.09, 20.084], [-5.491, 2.092, 20.098], [-2.216, 2.094, 20.075], [-10.406, 0.546, 21.364], [-7.128, 0.547, 21.378], [-3.856, 0.548, 21.375], [-0.576, 0.547, 21.362], [-10.408, 3.637, 21.368], [-7.128, 3.637, 21.38], [-3.856, 3.638, 21.377], [-0.574, 3.638, 21.365], [-12.048, 5.183, 22.71], [-8.766, 5.18, 22.721], [-5.49, 5.182, 22.735], [-2.217, 5.181, 22.717], [-12.047, 2.09, 22.707], [-8.767, 2.093, 22.722], [-5.491, 2.094, 22.737], [-2.216, 2.094, 22.723], [-0.577, 3.633, 23.989], [-10.407, 3.633, 23.992], [-7.129, 3.638, 24.023], [-3.853, 3.638, 24.02], [-0.579, 0.55, 23.988], [-10.404, 0.55, 23.991], [-7.131, 0.549, 24.019], [-3.851, 0.549, 24.016]]}}], "notes_on_the_results": {"notes": ["the search could add or remove atoms at the chemical potentials given, as if from a reservoir, and the interface energy includes what that gained; had the two crystals been their only source, with pure elements left over, the same cells would give 2.13 J/m², or less if those elements reacted in turn"]}, "run_times": ["structure search with the learned potential PET-MAD, 5 runs (104 to 169 atoms): 532 to 1,084 s each on 16 vCPUs (AMD EPYC, Intel Xeon).", "r²SCAN relaxation in our DFT code (168 atoms): 380 s on 16 vCPUs (AMD EPYC).", "r²SCAN single point in our DFT code (168 atoms): 809 s on 16 vCPUs (AMD EPYC)."]}